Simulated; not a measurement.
{"formula": "Ac2FeSnO6", "space_group": "P2_1/c", "property": "band gap", "method": {"name": "HSE06, without phonons or spin–orbit coupling, but for the values that name the coupling", "program": "dft", "known_error": "In our tests on 44 magnetic insulators of 3d metals, HSE06 missed the measured gap, mostly an edge of absorption, by 0.7 eV on average, and was usually too wide."}, "notes": ["Excitations within a partly filled d shell can absorb light far below this gap.", "That is with the moments along c, and is only an estimate, since a magnet's band edges may be other states in the two methods.", "Coordinates of k are in the reciprocal axes of the conventional cell.", "The remaining notes are on the crystal's structure and ground state.", "r²SCAN+U can choose the wrong magnetic order, or give one to a crystal that really has none."], "values": {"band_gap_eV": 2.62, "gap_type": "indirect", "valence_top_at": "zone-boundary point k = (0.5, 0.5, −0.5)", "conduction_bottom_at": "Γ", "least_direct_gap_eV": 2.77, "least_direct_gap_at": "Γ", "band_gap_with_spin_orbit_eV": 2.62, "sizes_of_the_largest_moments_within_atomic_spheres_μB": {"Fe": 3.44}}, "structure": {"cell": {"a": 5.836, "b": 5.902, "c": 9.951, "beta": 125.71}, "sites": [["Fe", "2a", 0, 0, 0], ["Ac", "4e", 0.2413, 0.04, 0.7497], ["Sn", "2d", 0.5, 0, 0.5], ["O", "4e", 0.1774, 0.2035, 0.4578], ["O", "4e", 0.2574, 0.7177, 0.4593], ["O", "4e", 0.3277, 0.0177, 0.2494]], "relaxed_in": "r²SCAN+U (U = 2.5 eV on Fe)", "starting_structure": "a calculated one from the Alexandria database"}, "ground_state": {"method": "r²SCAN+U", "program": "dft", "energy_above_hull_meV_per_atom": 3, "band_gap_eV": 2.2, "band_gap_with_spin_orbit_eV": 2.2, "magnetic_order": "antiferromagnetic"}, "notes_on_the_results": {"notes": ["Spin–orbit coupling doesn't change the gap in r²SCAN+U on this structure, and so is taken not to change HSE06's."]}, "run_times": {"this_property": ["HSE06 single point with band energies, 2 runs (20 atoms, 24 k-points, bands at 4 k-points, spin-polarised): 90 s to 1.7 min each on 32 vCPUs (Intel Xeon).", "PBEsol+U single point, 2 runs (20 atoms, 8 k-points, spin-polarised): 25 to 37 s each on 4 vCPUs (Intel Xeon).", "PBEsol+U search for the lowest filling of the orbitals (20 atoms, 8 k-points, spin-polarised, light settings): 58 s on 4 vCPUs (Intel Xeon).", "Together these used 1.8 vCPU-hours."]}}